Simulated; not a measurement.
{"molecule": "RhCp(CO)(PH3)", "what": "The cross section and rate for the ionisation of carbonyl(cyclopentadienyl)(phosphine)rhodium by electrons, with its polarisability, in the gas", "formula": "C6H8OPRh", "ligands": {"Cp": "cyclopentadienyl", "CO": "carbonyl", "PH3": "phosphine"}, "about": "Each species is calculated as one molecule in vacuum, in its lowest form found. Molecules are chosen to fill series, and some have never been made.", "series": ["The ions of MCp(CO)(PH3), in the gas", "The ions of RhCp(CO)L (L neutral), in the gas"], "method": {"structure": "The lowest form found of the neutral, a singlet, from starts that the learned potential OrbMol-v2 proposed. It was relaxed in ωB97X-D3(BJ), in PySCF.", "cross_section": "The binary-encounter-Bethe (BEB) model of Kim and Rudd (Phys. Rev. A 50, 3954), a formula with no fitted constant, on the binding and kinetic energies of Hartree–Fock orbitals from PySCF 2.15.1. Those are in def2-TZVP. The level with the largest share (95%) of the orbital that ωB97X-D3(BJ)'s ion lacks is moved to ωB97M-V's vertical ionisation energy, as is any that lies above that, and the others keep Hartree–Fock's energies, which are often too deep. The rates depend strongly on those levels, so they're rougher than the peak. It's the total over all the ions that a collision gives, but leaves out excitation followed by autoionisation. Orbitals of like energies are listed together. Atoms beyond Ne have that basis uncontracted, and SBKJC core potentials, after Huo and Kim (Chem. Phys. Lett. 319, 576). Ionisation from those cores is left out.", "on_G₀W₀'s_levels": "The same sum, on ωB97X-D3(BJ)'s orbitals in that basis, with their binding energies from PySCF's G₀W₀ (density-fitted, by analytic continuation), and with no level moved. Each estimates a band of the photoelectron spectrum, without spin–orbit coupling, though beyond about 20 eV a real band often breaks up into satellites. Levels that DFT puts deeper than 40 eV only keep DFT's energies, and are marked so. A level's make-up is Löwdin's, in the free atoms' orbitals.", "dipole_and_polarisability": "ωB97M-V without its VV10 term, in PySCF, with all electrons in x2c-TZVPPall and diffuse functions. The polarisability is the electronic part alone, from the dipole in small static fields."}, "checks_against_measurements": ["On 1 measured peak cross section of a transition metal's compound, BEB on Hartree–Fock's levels is off by 0.30 Å² (2.0%), but that is too few to judge. BEB on G₀W₀'s levels is off by 9.7%.", "The rates, and the cross sections away from the peak, aren't checked.", "On 23 measured first photoelectron bands of transition metals' compounds (mostly closed shells), G₀W₀ is off by a mean of 0.25 eV (2.6%) and at most 0.7 eV, which passes the limit of 5% that was set beforehand. Their deeper levels aren't checked.", "On 16 measured polarisabilities (of hydrides, halides, three metallocenes and OsO4), ωB97M-V is off by a mean of 0.31 Å³ (3.6%), which passes the limit of 6% that was set beforehand, as do its trends. It had no case like this one, so this counts as unchecked."], "vertical_ionisation_energy_eV": {"ωB97M-V": 7.01, "PBE0-D3(BJ)": 6.94, "r²SCAN-D4": 6.93, "B2GP-PLYP-D3(BJ)": 7.07}, "Hartree–Fock_orbitals_[binding_eV,kinetic_eV,electrons]": [[7.2, 40.1, 2, "moved to the ionisation energy"], [9.3, 32.2, 2], [9.7, 61.3, 2], [10.7, 69.3, 2], [11.3, 53.8, 2], [11.4, 63.6, 2], [13.0, 33.1, 2], [14.4, 35.3, 6], [15.1, 19.6, 2], [15.1, 31.3, 2], [15.2, 22.9, 2], [15.5, 33.1, 2], [16.8, 50.6, 4], [17.6, 50.1, 2], [19.4, 27.1, 2], [20.2, 35.8, 4], [21.3, 66.5, 2], [24.1, 11.0, 2], [26.2, 41.2, 4], [31.9, 38.2, 2], [40.1, 77.0, 2], [64.0, 64.8, 6], [101.5, 43.2, 2], [306.4, 436.0, 12], [561.2, 794.4, 2]], "BEB_cross_section_Å²": {"8 eV": 0.263, "10 eV": 0.924, "12 eV": 2.05, "15 eV": 4.1, "20 eV": 8.71, "30 eV": 15.8, "50 eV": 21.8, "70 eV": 23.1, "100 eV": 22.7, "200 eV": 18.3, "500 eV": 10.9, "1000 eV": 6.62}, "its_peak": {"eV": 76, "Å²": 23.2}, "BEB_rate_coefficient_for_Maxwellian_electrons_m³_per_s": {"kT = 2 eV": {"value": 1.2e-15, "with_the_methods'_highest_and_lowest_ionisation_energies": [1.2e-15, 1.3e-15]}, "kT = 3 eV": {"value": 6.8e-15, "with_the_methods'_highest_and_lowest_ionisation_energies": [6.7e-15, 7e-15]}, "kT = 5 eV": {"value": 3.6e-14, "with_the_methods'_highest_and_lowest_ionisation_energies": [3.5e-14, 3.6e-14]}, "kT = 10 eV": {"value": 1.7e-13, "with_the_methods'_highest_and_lowest_ionisation_energies": [1.7e-13, 1.7e-13]}}, "on_G₀W₀'s_levels": {"G₀W₀_levels_[binding_eV,kinetic_eV,electrons,make-up]": [[6.9, 46.1, 2, "58% C 2p, 28% Rh 4d"], [7.8, 62.7, 2, "78% Rh 4d"], [8.8, 57.4, 2, "62% Rh 4d, 27% C 2p"], [9.0, 45.8, 2, "50% C 2p, 34% Rh 4d"], [9.5, 62.8, 2, "72% Rh 4d"], [10.0, 50.0, 2, "46% C 2p, 46% Rh 4d"], [12.0, 33.0, 2, "37% P 3p, 26% C 2p"], [13.2, 36.9, 6, "74% C 2p"], [13.9, 27.7, 4, "44% C 2p, 26% H 1s"], [14.0, 29.0, 2, "34% H 1s, 27% P 3p"], [14.1, 25.4, 2, "37% H 1s, 29% P 3p"], [14.9, 49.6, 4, "55% O 2p, 30% C 2p"], [15.2, 52.1, 2, "32% O 2p, 26% C 2p"], [17.6, 28.2, 2, "53% C 2p, 28% H 1s"], [18.0, 37.7, 4, "46% C 2p, 25% C 2s"], [18.1, 61.6, 2, "34% O 2p, 27% C 2s"], [21.5, 10.9, 2, "57% P 3s, 35% H 1s"], [22.5, 42.1, 4, "55% C 2s, 29% C 2p"], [26.9, 38.8, 2, "62% C 2s, 25% C 2p"], [33.6, 78.1, 2, "58% O 2s"], [56.1, 65.3, 4, "98% Rh 4p", "DFT's"], [57.0, 64.8, 2, "97% Rh 4p", "DFT's"], [89.8, 43.9, 2, "95% Rh 4s", "DFT's"], [280.4, 435.5, 12, "99% C 1s", "DFT's"], [524.3, 793.7, 2, "100% O 1s", "DFT's"]], "BEB_cross_section_Å²": {"8 eV": 0.291, "10 eV": 1.4, "12 eV": 3.02, "15 eV": 5.96, "20 eV": 11.7, "30 eV": 19.9, "50 eV": 26.2, "70 eV": 27.5, "100 eV": 26.6, "200 eV": 21.2, "500 eV": 12.5, "1000 eV": 7.57}, "its_peak": {"eV": 72, "Å²": 27.5}, "BEB_rate_coefficient_for_Maxwellian_electrons_m³_per_s": {"kT = 2 eV": 1.7e-15, "kT = 3 eV": 9.6e-15, "kT = 5 eV": 4.8e-14, "kT = 10 eV": 2.1e-13}, "agreement": "Its first level, at 6.93 eV, is 1% below ωB97M-V's vertical ionisation energy without its spin–orbit shift. Its peak is 18% above that on Hartree–Fock's levels, and its rate at kT = 3 eV is 41% above theirs."}, "in_ωB97M-V": {"dipole_moment_D": 2.36, "mean_polarisability_Å³": 19.4}, "atoms_in_ωB97X-D3(BJ)_Å": "Rh 0.000 0.000 0.000; C 2.219 -0.401 -0.455; C 2.098 0.716 0.404; C 1.528 0.271 1.660; C 1.275 -1.112 1.563; C 1.621 -1.512 0.224; H 2.636 -0.406 -1.460; H 2.432 1.731 0.189; H 1.353 0.899 2.533; H 0.856 -1.752 2.338; H 1.558 -2.529 -0.164; C -1.110 1.462 -0.109; O -1.822 2.362 -0.189; P -1.543 -1.214 -0.997; H -2.061 -2.355 -0.343; H -1.247 -1.838 -2.231; H -2.772 -0.631 -1.367", "run_times": ["ωB97X-D3(BJ) relaxations of a neutral species, with its vibrations, and its single points in four functionals and with spin–orbit coupling, and its ions at that structure, its Hartree–Fock orbitals and its dipole in small fields, in PySCF (17 atoms): 1,499 s on 8 vCPUs (AMD EPYC).", "ωB97X-D3(BJ) single points of a neutral and its cation, with the neutral's Hartree–Fock orbitals and G0W0 levels, in PySCF (17 atoms): 357 s on 8 vCPUs (AMD EPYC)."]}